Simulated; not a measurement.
{"material": "amorphous Zr₂Al₂O₇", "defect": "Ce in place of Zr", "method": "These results are calculated by density functional theory, in the hybrid HSE06 unless a key names another functional. The film is modelled by 6 periodic cells, with no surface, which were chosen from 8 for a low energy and a wide gap. First the learned potential PET-MAD-S 1.6 quenched them from the melt at about 60 K/ps, with springs to keep hot anions from pairing. r²SCAN then aged each by keeping whichever of over 100 local disturbances lowered it, and r²SCAN+rVV10 relaxed it to zero stress. Plain r²SCAN then relaxed its atoms once more. Each site is a random Zr atom of a cell. The film only relaxes about the defect, and isn't melted or annealed with it, so an impurity that was there during growth may be bonded otherwise. Our plane-wave PAW DFT code relaxed each charge at fixed volume and spin, first in r²SCAN (500 eV) from distorted starts and from the neighbouring charges' structures, and then in HSE06 (450 eV) from the best of those, at Γ. Spin–orbit coupling and zero-point motion are left out. Charged cells have Kumagai and Oba's correction, and vertical levels that of Gake et al., both in our own code, with the film's dielectric constants from perturbation theory in r²SCAN, at Γ in one to three of its cells.", "known_error": "In our tests, mostly on vacancies, H and main-group guests in oxides and nitrides, a site's thermodynamic level in HSE06 moved by 0.05 eV in VASP at the same structures (root mean square), by 0.2 in a cell four times as large, and by 0.2 with 60% more starts, which moved a mean of six sites by 0.1. Most hardly moved, and a few by 1 eV or more. Those starts moved HSE06's vertical levels by 0.4 eV, and formation energies in both HSE06 and r²SCAN by 0.2, apart from two sites in Si₃N₄. Where we compared them, HSE06's gaps of such cells lay from about 1.5 eV under measured ones (SiO₂ and AlN) to about 1 over (Nb₂O₅), so whether a level near an edge is in a real film's gap isn't settled.", "check_against_measurements": "In HSE06, eleven vertical levels in amorphous oxides were 0.9 eV from measured absorption, photoemission and detrapping energies (root mean square), which misses our bar of 0.6, though an absorption also has the attraction that these leave out. The error in a change was 1.2 eV, against 2.1 for predicting none. HSE06's thermodynamic levels in two silicate glasses failed against redox potentials in melts: under 80% of pairs were in order, and changes were worse than predicting none. A melt compensates each charge and these cells don't, and the errors follow the defect's charge, by about 1 eV for each unit.", "definitions": "A level is the Fermi level at which two relaxed charges are equal in energy, whatever barrier lies between them. A vertical level keeps the atoms of its first charge, and has no attraction between electron and hole. Each method's edges are its own highest filled and lowest empty levels of the same cell with nothing added. They can be tail states, and they and the film's own traps can lie on the miscoordinated atoms that a fast quench leaves. U is the level at which a charge gains an electron less that at which it loses one. It is given only at sites where every carrier is on or beside the defect, and the spin on the Ce changes in both steps with no bond between anions made or broken, so its mean needn't be the difference of the mean levels. A carrier counts as spread if under about half of it lies in a sphere of 15 atoms' volume. So small a cell can't hold a shallow, hydrogen-like state. A state with no unpaired electron is spin-restricted. Each method has its own state of each charge, which is the lowest that it found, except that one with a spread carrier has to be 0.7 eV lower to count, and one with a carrier trapped elsewhere 0.5 eV. Charges that weren't tried can be lower, as the film itself can trap further carriers. A bond is any contact within 0.45 Å of the covalent radii's sum that no third atom bridges at over 80°. Formation energies have the Fermi level at the method's own valence edge, and exchange atoms with fcc Ce and ω-Zr. They leave out what the glass itself gained, where undoing the defect shows a gain. If the Ce held all the change, its formal valence would be the charge plus 4. An atom's spin or share is that in its Voronoi cell.", "charges_tried": ["+1", "0", "−1"], "site": "4 of 6", "place_angstrom": [4.77, 8.91, 11.19], "bonds_of_the_Zr_that_was_there_in_r2scan": "O at 2.05, O at 2.09, O at 2.11, O at 2.24, O at 2.25, O at 2.27, O at 2.27 Å", "the_host_cells_atoms_by_number_of_bonds_in_r2scan": {"Al": {"4": 10, "5": 8, "6": 2}, "O": {"2": 2, "3": 54, "4": 13, "5": 1}, "Zr": {"5": 1, "6": 8, "7": 10, "8": 1}}, "structure_before_relaxing_made_from_the_r2scan_host": {"lattice_angstrom": [[10.825, 0.363, -0.146], [0.36, 10.8, 0.11], [-0.147, 0.114, 10.931]], "positions_angstrom": {"Al1": [8.62, 1.6, 8.9], "Al2": [7.58, 10.21, 0.3], "Al3": [9.9, 3.07, 6.56], "Al4": [7.28, 7.01, 9.49], "Al5": [2.55, 7.29, 1.94], "Al6": [4.23, 2.61, 1.33], "Al7": [7.4, 5.77, 1.21], "Al8": [0.47, 0.32, 7.69], "Al9": [0.63, 0.97, 4.49], "Al10": [3.41, 1.1, 4.15], "Al11": [5.43, 6.5, 3.53], "Al12": [4.3, 4.5, 7.26], "Al13": [2.96, 9.18, 3.81], "Al14": [6.0, 3.12, 3.83], "Al15": [-0.04, 1.85, 0.77], "Al16": [7.26, 8.46, 2.86], "Al17": [5.66, 9.37, 5.38], "Al18": [8.4, 4.58, 8.65], "Al19": [2.14, 2.72, 6.81], "Al20": [8.94, 8.15, 7.1], "O21": [10.21, 2.54, 4.97], "O22": [6.53, 9.32, 1.5], "O23": [3.67, 8.76, 9.24], "O24": [0.43, 10.71, 1.55], "O25": [4.21, 10.71, 0.08], "O26": [4.81, 0.51, 8.17], "O27": [4.79, 2.16, 4.75], "O28": [2.15, 1.82, 5.27], "O29": [8.53, 4.0, 7.0], "O30": [3.69, 6.69, 3.3], "O31": [4.61, 6.11, 6.29], "O32": [0.76, 6.1, 5.64], "O33": [2.18, 10.78, 3.63], "O34": [6.29, 4.76, 0.22], "O35": [-0.23, 4.74, 3.29], "O36": [3.4, 4.2, 1.33], "O37": [8.05, 9.9, 3.7], "O38": [4.32, 10.17, 4.61], "O39": [8.63, 4.89, 4.64], "O40": [10.26, 11.22, 3.91], "O41": [4.17, 5.38, 8.77], "O42": [3.5, 7.03, 0.4], "O43": [6.34, 9.62, 10.0], "O44": [1.32, 6.0, 1.52], "O45": [7.97, 8.26, 8.53], "O46": [9.11, 2.29, 1.45], "O47": [7.23, 1.41, 7.67], "O48": [8.36, 7.0, 5.92], "O49": [5.66, 8.69, 7.03], "O50": [9.15, 9.68, 1.04], "O51": [2.59, 8.17, 5.22], "O52": [3.8, 2.76, 7.63], "O53": [1.46, 5.86, 9.66], "O54": [1.82, 1.6, 0.18], "O55": [6.36, 6.85, 2.08], "O56": [3.65, 8.99, 2.11], "O57": [10.57, 7.65, 7.48], "O58": [10.7, 8.15, 10.39], "O59": [1.82, 1.35, 8.07], "O60": [0.53, 3.49, 7.22], "O61": [8.59, 10.71, 9.57], "O62": [8.31, 6.47, 10.85], "O63": [1.35, 8.34, 2.83], "O64": [5.57, 7.18, 9.95], "O65": [4.28, 2.88, 10.47], "O66": [8.04, 4.44, 2.07], "O67": [5.87, 3.84, 6.74], "O68": [10.41, 8.63, 4.76], "O69": [6.79, 1.08, 0.3], "O70": [8.05, 3.19, 9.64], "O71": [8.78, 9.86, 6.69], "O72": [3.44, 1.49, 2.39], "O73": [2.33, 7.25, 7.62], "O74": [7.53, 2.31, 4.31], "O75": [1.0, 10.54, 6.13], "O76": [5.95, 4.93, 4.22], "O77": [0.12, 3.72, 0.63], "O78": [2.59, 4.58, 6.71], "O79": [10.08, 1.5, 10.01], "O80": [9.78, 1.59, 7.48], "O81": [2.48, 4.45, 4.0], "O82": [8.9, 7.62, 2.83], "O83": [6.11, 8.03, 4.27], "O84": [0.55, 2.24, 2.78], "O85": [1.88, 9.37, 0.04], "O86": [9.94, 5.39, 8.88], "O87": [7.17, 5.76, 8.25], "O88": [0.75, 9.53, 8.53], "O89": [5.77, 2.88, 2.13], "O90": [6.55, 10.82, 5.9], "Zr91": [4.49, 7.41, 8.03], "Zr92": [0.79, 5.48, 7.75], "Zr93": [1.76, 7.99, 9.61], "Zr94": [8.18, 0.37, 4.97], "Zr95": [7.35, 2.85, 0.66], "Zr96": [2.52, 10.81, 1.46], "Zr97": [4.41, 5.19, -0.19], "Zr98": [9.41, 3.4, 3.21], "Zr99": [10.46, 10.26, 10.58], "Zr100": [5.48, 1.82, 6.74], "Zr101": [9.79, 6.57, 4.32], "Zr102": [1.53, 4.06, 2.33], "Zr103": [7.21, 5.27, 6.0], "Zr104": [2.76, 5.99, 5.14], "Zr105": [10.26, 9.55, 2.82], "Zr106": [10.56, 6.12, 10.76], "Zr107": [3.39, 1.39, 9.45], "Zr108": [0.95, 8.51, 6.37], "Zr109": [7.04, 10.16, 8.16], "Ce110": [4.77, 8.91, 11.19]}}, "gap_in_hse06_ev": 5.17, "gap_in_r2scan_ev": 4.0, "levels": [{"charges": "+1/0", "above_valence_edge_in_hse06_ev": 0.36, "below_conduction_edge_in_hse06_ev": 4.82, "above_valence_edge_in_r2scan_ev": 0.14, "notes_on_hse06": ["Here the spin changes on the atoms beside the Ce, and hardly on the Ce itself."]}, {"charges": "0/−1", "above_valence_edge_in_hse06_ev": 2.92, "below_conduction_edge_in_hse06_ev": 2.25, "above_valence_edge_in_r2scan_ev": 2.49}], "vertical_levels": [{"from_charge": "+1", "to_charge": "0", "above_valence_edge_in_hse06_ev": 2.03, "below_conduction_edge_in_hse06_ev": 3.14}, {"from_charge": "0", "to_charge": "−1", "above_valence_edge_in_hse06_ev": 4.19, "below_conduction_edge_in_hse06_ev": 0.99}, {"from_charge": "−1", "to_charge": "0", "above_valence_edge_in_hse06_ev": 1.5, "below_conduction_edge_in_hse06_ev": 3.68}], "states_in_hse06": [{"charge": "+1", "unpaired_electrons": 1, "carriers": "on or beside the defect", "lowest_of_the_charges_tried_at_fermi_levels": "below 0.36 eV", "formation_energy_in_r2scan_ev": 0.28, "correction_included_in_hse06_ev": 0.19, "bonds_of_the_added_Ce": "O at 2.18, O at 2.18, O at 2.25, O at 2.30, O at 2.34, O at 2.38, O at 2.39, O at 2.96, O at 2.99 Å", "atoms_with_most_spin": [{"atom": "O43", "spin": 0.58, "from_the_added_atom_angstrom": 2.3, "bonds": "Al at 1.89, Zr at 2.15, Ce at 2.30 Å"}, {"atom": "O64", "spin": 0.35, "from_the_added_atom_angstrom": 2.4, "bonds": "Al at 1.76, Zr at 2.20, Ce at 2.39 Å"}], "other_minima": [{"uncorrected_energy_over_this_in_hse06_ev": -0.5, "unpaired_electrons": 1, "carriers": "some trapped elsewhere in the film"}, {"uncorrected_energy_over_this_in_hse06_ev": 0.13, "unpaired_electrons": 1}], "unpaired_electrons_tried_in_either_method": [1], "starts": {"HSE06": 3, "r²SCAN": 10}, "largest_force_ev_per_angstrom": 0.025, "relaxed_positions_of_atoms_that_moved_over_0.15_angstrom": {"Al4": [7.42, 7.05, 9.39], "Al5": [2.45, 7.12, 1.98], "Al6": [4.1, 2.45, 1.27], "Al15": [-0.22, 1.82, 0.93], "O21": [9.93, 2.33, 5.04], "O25": [4.11, 10.97, 0.13], "O26": [4.99, 0.54, 8.09], "O34": [6.12, 4.84, 0.2], "O36": [3.3, 4.06, 1.36], "O44": [1.27, 5.85, 1.54], "O45": [8.09, 8.32, 8.46], "O46": [8.92, 2.21, 1.55], "O47": [7.37, 1.43, 7.54], "O54": [1.62, 1.86, 0.71], "O64": [5.77, 7.48, 9.79], "O69": [6.73, 1.08, 0.12], "O77": [-0.14, 3.72, 0.78], "O79": [10.03, 1.49, 10.16], "O80": [9.91, 1.64, 7.65], "O84": [0.33, 2.19, 2.98], "O89": [5.66, 2.82, 2.04], "Zr97": [4.2, 5.02, -0.17], "Zr98": [9.26, 3.43, 3.26], "Zr100": [5.59, 1.89, 6.64], "Zr102": [1.43, 3.88, 2.31], "Zr107": [3.6, 1.34, 9.27], "Zr109": [7.19, 10.18, 7.98], "Ce110": [4.67, 8.96, 11.32]}}, {"charge": "0", "unpaired_electrons": 0, "lowest_of_the_charges_tried_at_fermi_levels": "above 0.36 eV and below 2.92 eV", "formation_energy_in_r2scan_ev": 0.42, "bonds_of_the_added_Ce": "O at 2.17, O at 2.19, O at 2.24, O at 2.32, O at 2.34, O at 2.39, O at 2.40, O at 2.96, O at 3.10 Å", "unpaired_electrons_tried_in_either_method": [0], "starts": {"HSE06": 2, "r²SCAN": 8}, "largest_force_ev_per_angstrom": 0.014, "relaxed_positions_of_atoms_that_moved_over_0.15_angstrom": {"Al15": [-0.14, 1.86, 0.88], "O21": [10.06, 2.43, 5.02], "O25": [4.13, 10.9, 0.1], "O54": [1.68, 1.8, 0.54], "O77": [-0.06, 3.76, 0.73], "O84": [0.44, 2.24, 2.91], "Zr107": [3.55, 1.37, 9.31]}}, {"charge": "−1", "unpaired_electrons": 1, "carriers": "on or beside the defect", "lowest_of_the_charges_tried_at_fermi_levels": "above 2.92 eV", "formation_energy_in_r2scan_ev": 2.91, "correction_included_in_hse06_ev": -0.01, "bonds_of_the_added_Ce": "O at 2.29, O at 2.38, O at 2.43, O at 2.44, O at 2.44, O at 2.47, O at 2.54, O at 2.97, O at 2.97 Å", "atoms_with_most_spin": [{"atom": "Ce110", "spin": 0.99}], "unpaired_electrons_tried_in_either_method": [1], "starts": {"HSE06": 1, "r²SCAN": 8}, "largest_force_ev_per_angstrom": 0.047, "relaxed_positions_of_atoms_that_moved_over_0.15_angstrom": {"Al4": [7.26, 7.29, 9.43], "Al6": [4.13, 2.33, 1.14], "Al13": [3.05, 9.25, 3.95], "Al15": [-0.22, 1.86, 0.95], "Al20": [9.04, 8.22, 6.83], "O21": [9.94, 2.35, 5.07], "O22": [6.65, 9.53, 1.61], "O23": [3.64, 8.84, 9.08], "O25": [4.21, 11.3, 0.33], "O26": [5.04, 0.51, 8.21], "O36": [3.39, 4.03, 1.24], "O42": [3.34, 6.97, 0.35], "O43": [6.73, 9.31, 9.98], "O44": [1.34, 5.8, 1.49], "O45": [8.12, 8.27, 8.29], "O46": [8.95, 2.22, 1.59], "O47": [7.37, 1.47, 7.63], "O48": [8.32, 7.03, 5.78], "O54": [1.6, 1.93, 0.73], "O56": [3.44, 8.99, 2.25], "O58": [10.85, 8.18, 10.5], "O61": [8.79, 10.7, 9.46], "O63": [1.07, 8.07, 2.76], "O64": [5.51, 7.12, 9.79], "O65": [4.27, 2.97, 10.29], "O68": [10.38, 8.55, 4.89], "O69": [6.91, 1.07, 0.0], "O71": [8.87, 9.97, 6.63], "O72": [3.35, 1.55, 2.54], "O77": [-0.15, 3.76, 0.77], "O79": [10.04, 1.55, 10.19], "O80": [9.92, 1.67, 7.67], "O84": [0.36, 2.2, 3.0], "O85": [2.02, 9.57, 0.0], "O87": [7.18, 5.89, 8.18], "O89": [5.69, 2.7, 2.01], "Zr96": [2.43, 10.91, 1.59], "Zr100": [5.63, 1.85, 6.69], "Zr102": [1.53, 3.84, 2.2], "Zr104": [2.74, 5.87, 5.03], "Zr107": [3.61, 1.38, 9.27], "Zr109": [7.28, 10.16, 8.12]}}]}